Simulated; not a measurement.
{"formula": "BaNi2Bi2", "space_group": "I4/mmm", "property": "relaxed structure and formation energy", "method": {"name": "r²SCAN", "program": "dft", "known_error": "On compounds other than oxides and halides in our tests, it missed measured formation enthalpies by 0.06 eV per atom and volumes by 1.6% on average. Its competing phases and elements may have used any of our builds. Put on one zero, their energies agreed within 0.13 meV per atom in nine of ten, but about one magnetic run in fifty ended in another state."}, "notes": ["A learned potential took the relaxation's first steps, and DFT finished it. No distortion of lower symmetry was looked for, except any that an order of spins or orbitals brings, so the crystal may be unstable against one.", "The values with spin–orbit coupling rest on a further run, with no atom moved. All the others leave it out. In our tests on four compounds of Pb, formation energies lay 0.12 eV per atom below measured enthalpies on average without the coupling, and 0.03 below with it.", "The hull is built from a list of measured and predicted phases of these elements, in the same method. Most of those were relaxed by a learned potential and then loosely by DFT, which in a few left the potential's cell as it was.", "In our tests the cohesive energies of 22 transition metals missed by 0.4 eV per atom on average, and a compound carries its elements' errors in proportion.", "Without spin–orbit coupling, which lowers free atoms of Tl, Pb, Bi and Po, the cohesive energy is too high.", "The states at the Fermi level are averaged over about 0.1 eV.", "The formation energy is relative to bcc Ba, ferromagnetic fcc Ni and rhombohedral Bi."], "values": {"formation_energy_eV_per_atom": -0.34, "energy_above_hull_meV_per_atom": 140, "cohesive_energy_eV_per_atom": 3.52, "band_gap_eV": 0.0, "states_at_fermi_level_per_eV_per_atom": 0.56, "unenhanced_sommerfeld_coefficient_mJ_per_K2_per_mol_of_atoms": 1.31, "density_g_per_cm3": 8.99, "volume_Å3_per_atom": 24.86, "magnetic_order": "none", "formation_energy_with_spin_orbit_eV_per_atom": -0.306, "band_gap_with_spin_orbit_eV": 0.0, "states_at_fermi_level_with_spin_orbit_per_eV_per_atom": 0.58, "dimensions_of_bonding": 3, "is_polar": false, "nearest_neighbours_Å": {"Ni–Bi": 2.6, "Ba–Ni": 3.7}, "neighbours": {"Ba": "8 Ni at 3.70 Å and 8 Bi at 3.70 Å [2 more Bi at 4.05 Å]", "Ni": "4 Bi at 2.60 Å, 4 Ni at 3.29 Å and 4 Ba at 3.70 Å", "Bi": "4 Ni at 2.60 Å, 1 Bi at 3.41 Å and 4 Ba at 3.70 Å [1 more Ba at 4.05 Å]"}, "lowest_mixture_of_other_formulas": [{"formula": "BaBi2", "space_group": "P2_1/m", "share_of_atoms": 0.6, "formation_energy_eV_per_atom": -0.8, "structure_is_by_analogy": true}, {"formula": "Ni", "share_of_atoms": 0.4}], "energy_above_that_mixture_meV_per_atom": 140}, "structure": {"cell": {"a": 4.648, "c": 11.506}, "sites": [["Ba", "2a", 0, 0, 0], ["Ni", "4d", 0, 0.5, 0.25], ["Bi", "4e", 0, 0, 0.352]], "relaxed_in": "r²SCAN", "before_relaxation": {"source": "a guess, made by putting other elements into another crystal's structure, and relaxing or resizing it with learned potentials", "space_group": "I4/mmm", "cell": {"a": 4.651, "c": 11.485}, "sites": [["Ba", "2a", 0, 0, 0], ["Ni", "4d", 0, 0.5, 0.25], ["Bi", "4e", 0, 0, 0.3503]]}}, "notes_on_the_results": {"notes": ["Another structure of this formula, one built by analogy with a form of BaNi₂As₂, in space group C2/m, lies 36 meV per atom below the crystal. That structure has a formation energy of −0.376 eV per atom and 24.7 Å³ per atom, and is listed with 5 atoms in its primitive cell. On its own mesh of k-points, that structure's gap is zero in r²SCAN.", "The relaxed crystal is itself among the listed phases, one built by analogy with a form of BaNi₂As₂.", "No lower state came from starting with parallel or opposed spins."]}, "run_times": {"relaxation_and_ground_state": ["The learned potential PET-OMat, first guess at the structure, which DFT may not use (5 atoms): 7 s on 4 vCPUs (AMD EPYC).", "r²SCAN single point, 12 runs: from 5 s (5 atoms, 243 k-points, light settings) to 17 s (10 atoms, 128 k-points, spin-polarised, light settings) on 4 vCPUs, summing to 2.0 min.", "r²SCAN relaxation (5 atoms, 288 k-points, 4 steps): 13 s on 4 vCPUs (Intel Xeon).", "r²SCAN single point with band energies (5 atoms, 400 k-points, bands at 153 k-points): 24 s on 4 vCPUs (Intel Xeon).", "r²SCAN single point with density of states (5 atoms, 147 k-points, 1,176-point k-mesh for the density of states): 8 s on 4 vCPUs (AMD EPYC).", "r²SCAN+SOC single point with density of states (5 atoms, 147 k-points, 1,176-point k-mesh for the density of states): 14 s on 16 vCPUs (Intel Xeon).", "Together these used 15 vCPU-minutes."]}}